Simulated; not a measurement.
{"step": "CNH* → CN* + H*", "face": "Al₃Ta(110)", "about": "Part of a network of reactions for the thermal atomic layer deposition of Al3Ta on itself. The slab was cut from the crystal at rev-vdW-DF2's lattice (a = 3.846, c = 8.550 Å), and is 8.1 Å thick, with its lowest 57% of atoms held and Al outermost. In rev-vdW-DF2 it had the lowest surface energy of 23 endings of 9 low-index faces that aren't polar, each in its smallest cell, at chemical potentials midway between those of the film's equilibria with its two neighbouring solids. In rev-vdW-DF2's tests of this slab with Cl, CO and an adatom, a finer k-mesh than the energies' moved an energy of adsorption by up to 0.01 eV (0.7%), a wider cell (where the site was the same) by 0.01 eV (0.6%), and more held layers by 0.04 eV (2.3%), where the percentages are of those energies' mean size.", "method": "Plane-wave PAW DFT in our DFT code. rev-vdW-DF2 made the structures and vibrations, from starts that learned potentials proposed, and r²SCAN+rVV10, optB88-vdW and RPBE are single points on those structures. optB88-vdW is close kin to rev-vdW-DF2, so their agreement shows little, and RPBE has no dispersion, so it binds large fragments too weakly. A star marks what is adsorbed. Each fragment is alone in its cell on a clean face, where a film that grows is crowded and rough. Energies are electronic, with no zero-point energy unless they say so. The slab is Al66Ta18, with its lowest 48 atoms held, in a cell of 1.40 nm² by 25 Å, with a dipole correction. Its k-mesh is 2×2 shifted for structures and 3×3 for energies, which are extrapolated from a Gaussian smearing of 0.2 eV. Each energy had a search for lower electronic states. rev-vdW-DF2's also tested for a magnet, and the other methods have spin only where it found one. Wavenumbers are with the slab held still, so by the reduced mass the stretch of a bond to one of its atoms is too low, by up to about half where that atom is much the lighter. Reactants and products are each at their lowest found, and apart, from runs that aren't among those timed here. Atoms count as bonded within 1.22 times the sum of their covalent radii plus 0.1 Å, and hollows of different stacking aren't told apart.", "search": "The learned potential PET-MAD began 18 scans and 40 guesses with the bonds half made, and refined the lowest, which it also tried at 24 other places. Another learned potential climbed from 32 copies of the lowest tops. DFT tried 4 of the lowest paths, and a lower one may exist. Moves between sites and conformers are taken to be faster than the step. One calculator jumped between all these structures, which is the likely cause of any warning on its trajectory's energy.", "known_errors": ["Against 15 barriers of small molecules on Ru, Rh, Ir and NiAl, derived from measurements (three are those of functionals that match molecular beams, one of them RPBE), the mean absolute error was 0.41 eV (46% of the mean size) in rev-vdW-DF2, 0.50 (55%) in r²SCAN+rVV10, 0.35 (39%) in optB88-vdW and 0.16 (18%) in RPBE. On average rev-vdW-DF2 put the 7 from the gas 0.56 eV (77%) too low, the 5 splittings on the surface 0.29 eV (31%) too low and the 3 recombinations 0.28 eV (22%) too high. In rev-vdW-DF2, 29 differences between them of over 0.2 eV (0.87 on average) were 58% off, and 86% had the right sign. So rev-vdW-DF2 missed our pass mark (0.2 eV and 25%, with differences under 50% off and 85% right in sign). RPBE met it. Trends between faces are barely tested. No measured case had a halogen, a precursor or a large ligand, or was on Mo or a silicide.", "A random 162 steps were searched again on PET-MAD alone, about three times as hard and from another seed. In rev-vdW-DF2 its top was over 0.1 eV lower (about 14% of a typical barrier) in 24, and that much higher in 11. Only 10 of the lower ones were converged saddles that lead to the products, and those were at most 0.5 eV lower.", "As a test of the program alone, VASP made r²SCAN+rVV10 single points on the same structures for 1099 steps of smaller fragments without spin. Its barriers differed from our DFT code's by a mean 0.004 eV (0.6% of their mean size), and by at most 0.03."], "outcome": "The top is a saddle that was converged on DFT's forces, with a negative curvature along its mode. DFT relaxations from its two sides gave the structures before and after it. Those could stop at 0.05 eV/Å, so either may be a shelf and no true minimum.", "top_above_the_reactants_eV": {"rev-vdW-DF2": 1.04, "r²SCAN+rVV10": 1.08, "optB88-vdW": 1.03, "RPBE": 1.08, "range": "0.05 eV, 5% of their mean size (0.05 eV without RPBE)"}, "reaction_energy_eV": {"rev-vdW-DF2": 0.03, "r²SCAN+rVV10": -0.08, "optB88-vdW": -0.03, "RPBE": 0.01, "range": "0.11 eV, of values near zero (0.11 eV without RPBE)", "signs": "too near zero to tell"}, "rates": {"about": "By transition-state theory, at kT/h over the highest in free energy of the top and the two sides, with no tunnelling, diffusion or count of equivalent paths. Where two fragments meet, a constant is per site, and is to be multiplied by both coverages. The adsorbate's atoms vibrate harmonically on a rigid slab, with imaginary modes and those under 50 cm⁻¹ raised to that, which understates the entropy of what is loosely bound.", "°C": [200, 300, 400], "forward": {"rev-vdW-DF2_zero_point_change_to_the_top_eV": -0.18, "rev-vdW-DF2_prefactor_over_the_top_at_300_°C_per_s": "7.1e+12", "log10_rate_constant_per_s": {"rev-vdW-DF2": [3.6, 5.3, 6.5], "r²SCAN+rVV10": [3.2, 4.9, 6.2], "optB88-vdW": [3.8, 5.4, 6.6], "RPBE": [3.2, 4.9, 6.1], "range": [0.6, 0.5, 0.5], "range_without_RPBE": [0.6, 0.5, 0.4]}}, "backward": {"rev-vdW-DF2_zero_point_change_to_the_top_eV": -0.06, "rev-vdW-DF2_prefactor_over_the_top_at_300_°C_per_s": "1.3e+13", "log10_rate_constant_per_s": {"rev-vdW-DF2": [2.9, 4.7, 6.0], "r²SCAN+rVV10": [1.3, 3.4, 4.9], "optB88-vdW": [2.4, 4.3, 5.7], "RPBE": [2.2, 4.2, 5.6], "range": [1.6, 1.3, 1.1], "range_without_RPBE": [1.6, 1.3, 1.1]}}}, "in_rev-vdW-DF2": {"apart": {"CNH*": "C to 3 Al and 1 Ta; N to 1 Al", "CN*": "C to 2 Al and 1 Ta; N to 2 Al", "H*": "H to 2 Al"}, "along_the_path": {"before": {"eV_against_the_top_on_the_structures_mesh": -0.79, "parting_N2–H3_Å": 1.04, "bonded": "C to 2 Al and 1 Ta; N to 1 Al and 1 Ta"}, "top": {"eV_against_the_top_on_the_structures_mesh": 0.0, "parting_N2–H3_Å": 1.55, "bonded": "C to 2 Al and 1 Ta; N to 1 Al and 1 Ta; H to 1 Al"}, "after": {"eV_against_the_top_on_the_structures_mesh": -0.82, "parting_N2–H3_Å": 2.41, "bonded": "C to 2 Al and 1 Ta; N to 2 Al and 1 Ta; H to 2 Al"}}, "at_the_top": {"bonds_to_the_slab_Å": {"C1–Al(s)": [2.02, 2.07], "C1–Ta(s)": [2.31], "N2–Al(s)": [2.1], "N2–Ta(s)": [2.41], "H3–Al(s)": [1.75]}, "own_bonds_Å": {"C1–N2": 1.3}, "bader_charge_e": -2.42, "bader_charges_e": {"C1": -0.76, "N2": -1.28, "H3": -0.38}, "work_function_eV": {"clean": 4.01, "with_it": 4.19}, "d_band_centre_of_the_bonded_atoms_when_clean_eV": 0.47, "largest_move_of_a_slab_atom_Å": 0.22, "wavenumbers_cm-1": "1066i 250 275 355 389 428 734 1199 1346", "structure_Å": "C1 0.00 0.00 0.85; N2 -0.31 1.24 1.07; H3 0.83 2.22 1.45; Ta(s) 0.04 0.87 -1.29; Al(s) 1.45 -1.20 0.12; Al(s) -1.42 -1.26 0.03; Al(s) -1.27 2.84 0.10; Al(s) 1.54 3.07 0.10"}}, "run_times": ["a search for a fragment's poses with the learned potential PET-MAD (87 atoms): 195 s on 16 vCPUs (AMD EPYC).", "a search for a step's saddles with the learned potential PET-MAD (87 atoms): 767 s on 16 vCPUs (Intel Xeon).", "rev-vdW-DF2 search for a saddle and its ends in our DFT code, with the learned potential PET-MAD choosing the steps, 2 runs (87 atoms): 1,109 to 1,417 s each on 16 vCPUs (Intel Xeon).", "rev-vdW-DF2 relaxation of a slab in our DFT code (84 atoms): 35 s on 16 vCPUs (AMD EPYC).", "rev-vdW-DF2 single point on a slab in our DFT code, with a search for lower electronic states, 3 runs (84 to 87 atoms): 18 to 521 s each on 16 vCPUs (AMD EPYC, Intel Xeon).", "r²SCAN+rVV10 single point on a slab in our DFT code, with a search for lower electronic states, 2 runs (84 to 87 atoms): 126 to 530 s each on 16 vCPUs (AMD EPYC, Intel Xeon).", "optB88-vdW single point on a slab in our DFT code, with a search for lower electronic states, 2 runs (84 to 87 atoms): 29 to 169 s each on 16 vCPUs (AMD EPYC, Intel Xeon).", "RPBE single point on a slab in our DFT code, with a search for lower electronic states, 2 runs (84 to 87 atoms): 28 to 60 s each on 16 vCPUs (AMD EPYC, Intel Xeon).", "searches for saddles and their ends with a learned potential, and not DFT (87 atoms): 18 s on one shared H100.", "rev-vdW-DF2 force constants of an adsorbate by finite differences in our DFT code (87 atoms): 584 s on 16 vCPUs (Intel Xeon)."]}